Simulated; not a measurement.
{"formula": "AgVO3·H2O", "space_group": "Pnma", "property": "one free layer's structure and bands, and the energy to peel it off the crystal", "method": {"name": "r²SCAN+rVV10, with HSE06 for the gap that is marked so", "program": "dft", "known_error": "In our tests its exfoliation energies lay within the wide scatter of measurements for three crystals and 35% under the one measurement for a fourth, the gaps of 11 monolayers were on average a fifth narrower than tunnelling spectra give on a substrate (which itself narrows them), and the ionisation energies of three dichalcogenides were within 0.15 eV of the usual values on a substrate, so that with the narrow gaps their affinities came out 0.4 to 0.6 eV too large, while wide-gap BN's ionisation energy was 1.5 eV too small. Those tests were all without HSE06."}, "notes": ["Energies are for each Å² that the layer has in the crystal.", "The layers touch through hydrogen atoms and may be held by hydrogen bonds, which hold none of the crystals in our tests.", "X lies along the layer's a, and Y along its b.", "Here k is in the reciprocal vectors of the layer's cell.", "The layer's values leave out spin–orbit coupling.", "The shortest contact between the crystal's layers is O–H.", "The layer was relaxed with about 14 Å of vacuum between its images, keeping its symmetry, and wasn't tested for distortions or unstable vibrations.", "The space group and the ground state are the bulk crystal's, as are the sizes of the errors in the later notes, though their warnings about the method hold for the layer too.", "The remaining notes are on the crystal's structure and ground state.", "r²SCAN+rVV10 puts Cu's and Ag's filled d levels too high, so such a compound's gap is typically 0.8 to 1.5 eV too narrow, and can close."], "caution": "Some of these results are doubtful; see the notes after them.", "values": {"exfoliation_energy_meV_per_Å2": null, "exfoliation_energy_without_relaxing_the_layer_meV_per_Å2": 96.8, "layer_band_gap_eV": null, "layer_spacing_in_the_crystal_Å": 7.69, "shortest_contact_between_layers_Å": 1.72}, "structure": {"free_layer": {"layer_group_in_its_standard_setting": "p2_1/m11", "cell": {"a": 3.686, "b": 7.692, "gamma": 90.0}, "columns": ["element", "x", "y", "height_Å"], "atoms": [["Ag", 0.75, 0.8736, -0.521], ["Ag", 0.25, 0.1264, 0.521], ["V", 0.25, 0.4407, -1.135], ["V", 0.75, 0.5593, 1.135], ["O", 0.25, 0.5589, -2.429], ["O", 0.75, 0.0011, -2.416], ["O", 0.25, 0.2196, -1.476], ["O", 0.75, 0.445, -0.595], ["O", 0.25, 0.555, 0.595], ["O", 0.75, 0.7804, 1.476], ["O", 0.25, 0.9989, 2.416], ["O", 0.75, 0.4411, 2.429], ["H", 0.5445, 0.082, -2.312], ["H", 0.9555, 0.082, -2.312], ["H", 0.0445, 0.918, 2.312], ["H", 0.4555, 0.918, 2.312]], "relaxed_in": "r²SCAN+rVV10"}, "bulk_crystal": {"cell": {"a": 6.565, "b": 3.69, "c": 15.382}, "sites": [["Ag", "4c", 0.0862, 0.25, 0.0941], ["V", "4c", 0.3804, 0.25, 0.9387], ["O", "4c", 0.0842, 0.25, 0.4685], ["O", "4c", 0.1243, 0.25, 0.9453], ["O", "4c", 0.1994, 0.25, 0.2281], ["O", "4c", 0.4513, 0.25, 0.8372], ["H", "8d", 0.1427, 0.0449, 0.2607]], "relaxed_in": "r²SCAN+rVV10", "starting_structure": "a calculated one from the Materials Project"}}, "ground_state": {"method": "r²SCAN+rVV10", "program": "dft", "energy_above_hull_meV_per_atom": 57, "magnetic_order": "none"}, "notes_on_the_results": {"notes": ["As the free layer relaxes it breaks or forms bonds (Ag–O goes from 2.38 to 3.38 Å), so it's no longer the crystal's layer. The state of the free layer is in doubt, since its cell was still changing at our limit on its steps. So the relaxed layer's figures are unreliable, and none is given as a value. Its structure is given as its runs left it.", "The layer changes its shape when it's freed, with atoms moving by up to 2.4 Å.", "The layer's gap comes out indirect, with its valence top at a point 0.5 of the way from Γ to X and its conduction bottom at a point near k = (0.38, 0.5), but by under 0.1 eV, too little for the method to settle.", "In HSE06, by the DFT code, at the same positions and without spin–orbit coupling, the layer's gap is 3.76 eV, direct or nearly so. The crystal's gap in HSE06 is 3.33 eV."]}, "run_times": {"this_property": ["r²SCAN+rVV10 single point, 6 runs (32 atoms, 48 k-points): 12 to 15 s each on 16 vCPUs, summing to 82 s.", "r²SCAN+rVV10 single point, 2 runs (16 atoms, cell with vacuum): 12 s (24 k-points) and 30 s (18 k-points) on 4 vCPUs (Intel Xeon).", "r²SCAN+rVV10 relaxation in a fixed cell, 12 runs: from 8 s (16 atoms, 24 k-points, cell with vacuum, 10 steps) to 36 s (32 atoms, 48 k-points, 10 steps) on 16 vCPUs, summing to 3.2 min.", "r²SCAN+rVV10 single point with band energies, 2 runs (16 atoms, 18 k-points, cell with vacuum): 10 s (bands at 27 k-points) and 13 s (bands at 54 k-points) on 16 vCPUs (AMD EPYC).", "HSE06 single point with band energies (16 atoms, 18 k-points, bands at 4 k-points, cell with vacuum): 24 s on 32 vCPUs (AMD EPYC).", "HSE06 single point with band energies (32 atoms, 24 k-points, bands at 3 k-points): 36 s on 16 vCPUs (AMD EPYC).", "Together these used 1.8 vCPU-hours."]}}